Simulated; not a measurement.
{"material": "amorphous Hf₃₅Al₃₁Si₂₆Zr₈ oxide", "nominal_atomic_percent": {"Al": 10.9, "Hf": 12.3, "O": 64.85, "Si": 9.14, "Zr": 2.81}, "how_its_cells_were_made": "The learned potential PET-MAD-S 1.6 cooled 6 melts of about 99 atoms (starting temperature 4200 to 4500 K) at 93 to 99 K/ps, with its pressure corrected to DFT's, to 45% of their starting temperature, and then to 300 K in a few ps. VASP, in r²SCAN+rVV10 without spin, then relaxed each glass's atoms and volume at 0 K. Springs kept the hot anions from pairing. So fast a quench leaves more disorder than a real glass has, and the composition may really crystallise or unmix.", "cell": "Number 4 of 6. One cell's values scatter about the glass's.", "atoms_in_the_cell": {"Al": 12, "Hf": 13, "O": 66, "Si": 9, "Zr": 2}, "structure": {"method": "A learned potential's quench, last relaxed in r²SCAN+rVV10 by our DFT code.", "cubic_cell_side_angstrom": 11.04, "positions_angstrom": {"Al": [[2.76, 3.89, 5.21], [0.2, 4.93, 9.19], [0.14, 4.1, 0.96], [3.27, 9.62, 2.42], [1.27, 5.56, 6.32], [6.9, 0.47, 0.07], [9.52, 3.39, 2.98], [6.29, 7.6, 4.85], [3.53, 4.86, 0.48], [1.14, 2.53, 7.35], [3.75, 6.67, 6.71], [6.63, 1.81, 8.29]], "Hf": [[4.5, 7.1, 9.51], [3.62, 6.75, 3.31], [6.39, 8.51, 2.03], [1.14, 7.28, 0.49], [6.56, 10.38, 5.58], [0.19, 5.84, 3.61], [8.66, 3.14, 10.64], [7.51, 2.29, 5.14], [7.16, 5.02, 3.6], [1.18, 8.2, 7.93], [6.76, 4.97, 7.12], [9.07, 7.17, 6.25], [1.13, 8.95, 5.04]], "O": [[2.39, 1.35, 7.15], [10.67, 5.93, 5.55], [6.43, 10.24, 1.09], [3.14, 7.59, 8.17], [6.43, 4.52, 1.54], [3.47, 2.55, 4.4], [0.14, 5.54, 10.85], [10.63, 8.06, 3.84], [0.61, 10.81, 4.79], [0.97, 8.43, 9.9], [2.56, 8.68, 3.74], [5.97, 6.67, 3.26], [9.35, 3.89, 1.23], [8.34, 6.16, 7.69], [1.92, 7.25, 6.09], [1.94, 3.84, 0.45], [6.09, 3.43, 8.16], [9.68, 2.5, 4.62], [7.42, 6.22, 5.3], [2.24, 1.32, 10.38], [4.35, 8.26, 2.01], [8.39, 3.45, 6.69], [10.56, 1.91, 7.41], [0.02, 10.94, 0.29], [8.33, 1.97, 8.88], [4.59, 7.12, 5.24], [6.95, 1.08, 6.76], [6.99, 7.09, 0.68], [8.64, 0.73, 0.26], [10.66, 8.48, 6.67], [6.76, 2.26, 0.27], [2.06, 5.35, 4.37], [9.15, 5.23, 3.44], [6.08, 0.4, 9.42], [1.38, 3.48, 8.92], [9.77, 3.99, 8.9], [5.3, 6.31, 7.79], [6.34, 4.0, 5.24], [7.67, 4.8, 10.32], [8.24, 0.24, 4.77], [1.58, 6.69, 2.33], [5.2, 5.61, 10.62], [1.19, 3.7, 6.09], [10.12, 1.58, 2.28], [2.35, 9.66, 6.57], [10.95, 2.67, 10.86], [5.27, 8.91, 9.74], [2.23, 9.31, 0.99], [5.95, 9.21, 4.04], [5.46, 9.95, 7.23], [7.72, 3.05, 3.25], [4.39, 3.35, 0.15], [5.67, 1.02, 4.57], [8.21, 8.21, 2.89], [1.06, 10.42, 8.47], [0.69, 6.09, 8.02], [5.19, 2.28, 2.42], [3.87, 5.26, 2.14], [2.87, 6.38, 10.7], [7.57, 8.6, 5.92], [0.24, 4.04, 2.72], [9.76, 10.22, 2.4], [3.18, 5.01, 6.57], [3.66, 0.19, 2.95], [3.53, 10.62, 8.81], [10.38, 7.87, 1.25]], "Si": [[6.67, 5.59, 0.25], [9.88, 0.37, 1.22], [5.13, 10.19, 8.76], [9.32, 2.8, 7.84], [5.6, 3.08, 1.12], [4.42, 1.48, 3.61], [1.5, 2.7, 10.4], [2.38, 10.89, 7.62], [9.72, 8.53, 2.54]], "Zr": [[1.65, 10.43, 10.47], [10.06, 0.64, 4.15]]}}, "density": {"method": "The volume that VASP's r²SCAN+rVV10 gave after the learned potential's quench.", "known_error": "It was 4% from the measured density (root mean square) in 45 oxide glasses and dense films.", "g_per_cm3": 5.1}, "thermal_conductivity": {"method": "Calculated by the harmonic theory of Allen and Feldman, in r²SCAN+rVV10 without spin, by our plane-wave PAW DFT code. That relaxed the cell's atoms again at its volume, to 0.003 eV/Å, and found its force constants by perturbation theory, at 500 eV and Γ. They were interpolated to 4×4×4 wavevectors, with the long-ranged forces of the Born charges. A mode's diffusivity sums its couplings to the others by the heat flux, and we gave that sum's delta function a Gaussian's standard deviation of 1.3 meV, which is four spacings of the lower half of the modes. The modes have Bose–Einstein statistics, and the structure is frozen at every temperature. Anharmonicity, the long free paths of sound waves, any electrons' heat and a film's interfaces are left out.", "known_error": "It usually reads low, and it failed its check on films. For about 55 bulk oxide glasses at room temperature, it gave a median 0.8 of the measured value, and 0.65 to 1.1 for eight in ten. About a quarter of those were measured as diffusivities, which we multiplied by our own heat capacities. For 19 oxide and nitride films the median was 0.8 too, but that range was 0.5 to 1.6, and it predicted the changes between one laboratory's films no better than assuming none. In–Zn and In–Ga–Zn oxides read 0.45 to 0.75, and no oxide of Hf or Zr could be checked. Other temperatures are nearly unchecked, and the cold values can be much lower still, as Si₃N₄'s was at 100 K.", "at_300_k_w_per_m_k": 0.681, "along_x_y_and_z_at_300_k_w_per_m_k": [0.672, 0.693, 0.676], "by_temperature_w_per_m_k": {"100 K": 0.315, "150 K": 0.447, "200 K": 0.548, "250 K": 0.624, "300 K": 0.681, "400 K": 0.755, "500 K": 0.798, "600 K": 0.826}}, "dielectric_response": {"method": "Perturbation theory in r²SCAN+rVV10 by our DFT code, on a shifted 2×2×2 mesh, with the ions' part from the harmonic modes at Γ. One soft mode can dominate that part in a cell.", "known_error": "These weren't themselves checked against measurements. In 356 oxide cells both constants were a median 2% above those of a method in VASP, whose static constant erred by about 25% against measured oxides. That one was 1.6 to 1.8 times too high for five of nine films with much La or Zr, and only 0.4 to 0.6 of the four highest measured constants, those of Nb₂O₅, SrTa₂O₆, LaLuO₃ and a bismuth borate.", "electronic_dielectric_constant": 3.11, "static_dielectric_constant": 9.16, "mean_born_charges_e": {"Al": 2.82, "Hf": 4.65, "O": -2.03, "Si": 3.39, "Zr": 4.45}}, "run_times": ["r²SCAN+rVV10 relaxation, perturbation theory with a field and Allen–Feldman sums in our DFT code (102 atoms): 641 s on 16 vCPUs (AMD EPYC)."]}